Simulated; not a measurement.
{"formula": "TiFe6Ge6", "space_group": "P6/mmm", "property": "Raman spectrum", "method": {"name": "harmonic modes at Γ, from force constants by displacements in r²SCAN", "program": "The DFT code, with our own scripts for the modes and their symmetries", "known_error": "In our tests on 8 metals, half of 23 measured Raman lines were met within 2.1%, but three were 13 to 15% off."}, "notes": ["Only a few kinds of bond are examined in naming a mode's motion, so it may also stretch others.", "The lines' areas aren't calculated.", "Scattering by magnons is left out.", "The k-points can move a metal's low modes far: in our tests a denser mesh raised one by half in one metal, and made a large imaginary one real in another.", "The remaining notes are on the crystal's structure and ground state.", "r²SCAN puts the magnetic metals Cr, Fe and Co too low in energy beside many of their compounds, so one that has been made can seem unstable, most of all where that element is among its competing phases.", "r²SCAN can give a metal moments that are too large, or that the real one lacks, and can choose the wrong order."], "caution": "Some of these results are doubtful; see the notes after them.", "values": {"lines_allowed_by_symmetry": 8, "strongest_line_cm-1": null, "strongest_line_percent_of_area": null, "strongest_line_efficiency_1e-9_per_cm_per_sr": null, "total_efficiency_1e-9_per_cm_per_sr": null, "lines": [{"frequency_cm-1": 117, "symmetry": "E1g", "kinetic_energy_and_motion": "Fe 59%, Ge 41%"}, {"frequency_cm-1": 131, "symmetry": "E2g", "kinetic_energy_and_motion": "Ge 84%, Fe 16%"}, {"frequency_cm-1": 166, "symmetry": "E2g", "kinetic_energy_and_motion": "Ge 100%"}, {"frequency_cm-1": 169, "symmetry": "A1g", "kinetic_energy_and_motion": "Ge 98%"}, {"frequency_cm-1": 187, "symmetry": "E1g", "kinetic_energy_and_motion": "Fe 55%, Ge 45%; stretches Fe–Ge"}, {"frequency_cm-1": 241, "symmetry": "A1g", "kinetic_energy_and_motion": "Fe 98%; stretches Fe–Ge"}, {"frequency_cm-1": 267, "symmetry": "E1g", "kinetic_energy_and_motion": "Fe 86%; stretches Fe–Ge"}, {"frequency_cm-1": 290, "symmetry": "E2g", "kinetic_energy_and_motion": "Fe 84%, Ge 16%; stretches Fe–Ge"}], "optical_modes_by_where_symmetry_allows_them": {"Raman": "2A1g + 3E1g + 3E2g", "infrared": "4A2u + 5E1u", "neither Raman nor infrared": "3B1g + B1u + B2g + B2u + E2u"}}, "structure": {"cell": {"a": 5.024, "c": 8.077}, "sites": [["Ti", "1a", 0, 0, 0], ["Fe", "6i", 0.5, 0, 0.2494], ["Ge", "2c", "1/3", "2/3", 0], ["Ge", "2d", "1/3", "2/3", 0.5], ["Ge", "2e", 0, 0, 0.3308]], "relaxed_in": "r²SCAN", "starting_structure": "a calculated one from the Materials Project"}, "ground_state": {"method": "r²SCAN", "program": "dft", "energy_above_hull_meV_per_atom": 7, "magnetic_order": "antiferromagnetic"}, "notes_on_the_results": {"notes": ["In r²SCAN the crystal has no gap, so any laser would be in resonance.", "The forces are far from proportional to the displacements, so these frequencies are rough.", "A separate calculation of its harmonic spectrum, by frozen waves, found no imaginary mode at its own wavevectors."]}, "run_times": {"this_property": ["r²SCAN finite-difference Γ-point phonons with their ground state (13 atoms, 600 k-points, spin-polarised): 46 min on 16 vCPUs (Intel Xeon)."]}}